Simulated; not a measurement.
{"formula": "Ca2PbUS6", "space_group": "R3", "property": "refractive index and optical absorption", "method": {"name": "r²SCAN with spin–orbit coupling, by independent particles, with the shift that would give HSE06's gap without the coupling, and without excitons, local fields or phonons", "program": "dft", "known_error": "In our tests it missed 15 measured gaps of compounds of Tl, Pb or Bi by 0.4 eV on average, mostly too low, and eight refractive indices were 4% too high."}, "notes": ["Each transition is smeared by 0.1 eV, which limits how well an onset is placed.", "The remaining notes are on the crystal's structure and ground state.", "Without spin–orbit coupling, the gap in r²SCAN+rVV10 of a compound of Pb, Bi or Po can be far wider than the real one, as it is in PbTe and Bi₂Te₃.", "With spin–orbit coupling a gap in r²SCAN+rVV10 is usually too narrow, so it needn't be nearer the real one than the gap without."], "values": {"refractive_index_at_long_wavelengths": 2.73, "electronic_permittivity": 7.44, "refractive_index_at_589_nm": 3.25, "refractive_index_at_589_nm_by_polarisation": {"across c": 3.27, "along c": 3.22}, "birefringence_at_long_wavelengths": 0.031, "birefringence_at_589_nm": 0.047, "abbe_number": null, "onset_of_direct_absorption_at_1_per_μm_eV": 1.45, "onset_above_band_gap_eV": 0.1, "onset_of_direct_absorption_at_10_per_μm_eV": 2.14, "direct_absorption_at_589_nm_per_μm": 8.7, "efficiency_of_an_ideal_solar_cell_0.5_μm_thick_by_direct_absorption_percent": 28.9}, "structure": {"cell": {"a": 6.976, "c": 18.563}, "sites": [["Ca", "3a", 0, 0, 0], ["Ca", "3a", 0, 0, 0.4857], ["Pb", "3a", 0, 0, 0.2004], ["U", "3a", 0, 0, 0.686], ["S", "9b", 0.0078, 0.7178, 0.5988], ["S", "9b", 0.0106, 0.3739, 0.4263]], "relaxed_in": "r²SCAN+rVV10", "starting_structure": "a calculated one from the Alexandria database"}, "ground_state": {"method": "r²SCAN+rVV10", "program": "dft", "energy_above_hull_meV_per_atom": 109, "magnetic_order": "none"}, "notes_on_the_results": {"notes": ["Every transition is moved up by 0.97 eV, which without the coupling would make the least direct gap 1.65 eV, as in HSE06. The coupling narrows r²SCAN's least direct gap by 0.21 eV, to 0.47 eV, which the shift makes 1.44 eV. It narrows r²SCAN's band gap by 0.21 eV, and the same change turns the 1.55 eV in HSE06 into 1.34 eV.", "Some polarisation reaches 1 per μm at 1.44 eV, and at 1.52 eV all of them do, a spread of 0.08 eV. By axis, it is first reached at 1.52 eV across c and 1.44 eV along c.", "Up to 8 eV, the mean ε₂, smoothed by 0.1 eV, has peaks of 5.7 at 2.4 eV, 6.3 at 3.1 eV, 5.9 at 4.3 eV and 6.2 at 6.2 eV.", "Light of 589 nm lies above the direct gap, so the index there is the real part of a complex one, which we haven't tested and which can change fast with the wavelength. The mean index doesn't rise from 656 nm to 486, where it is 3.16 and 2.55, so it has no Abbe number.", "Sunlight (AM1.5G) offers 34.9 mA/cm² above the band gap of 1.34 eV, of which a film 500 nm thick on a mirror, with no reflection at its front, absorbs 30.0 by direct transitions. With only the radiative loss of a perfect absorber with that gap, a film's efficiency would be 28.9%. That is as uncertain as the absorption near the edge.", "Without the coupling, by the same functional and shift, absorption would reach 1 per μm at 1.83 eV, which is 0.28 eV above its band gap of 1.55 eV; the spread between polarisations would be 0.17 eV; at 589 nm the absorption would be 7.9 per μm and the index 3.35; a film's efficiency would be 22.6%.", "With an empty 5f shell, the real absorption can begin far under HSE06's gap. UO₃'s begins about 1 eV under it (Wei et al., Chem. Sci. 16, 6744, 2025), and uranyl salts absorb from 2.5 eV (Skrodzki et al., Sci. Rep. 8, 11629, 2018), though our HSE06 gives UO₂F₂ a gap of 5.0 eV. The shift exceeds the unshifted direct gap with the coupling, so the strength of the absorption near the edge is uncertain. The coupling could be strong enough here to have inverted the bands, which this crystal's symmetry wouldn't show. If it has, this isn't an ordinary insulator's spectrum. r²SCAN misplaces the f levels of uranium, so the transitions from or to them are unreliable.", "HSE06's own gap with the coupling is 1.10 eV, where this spectrum takes 1.34."]}, "run_times": {"this_property": ["r²SCAN single point, 2 runs (10 atoms): 13 s (50 k-points) and 25 s (162 k-points) on 4 vCPUs (Intel Xeon).", "r²SCAN single point with band energies (10 atoms, 98 k-points, bands at 91 k-points): 19 s on 16 vCPUs (Intel Xeon).", "r²SCAN single point with band energies (10 atoms, 98 k-points, bands at 25 k-points): 23 s on 4 vCPUs (Intel Xeon).", "HSE06 single point (10 atoms, 4×4×4 k-mesh): 63 s on 16 vCPUs (Intel Xeon).", "r²SCAN+SOC single point with band energies (10 atoms, 4×4×4 k-mesh, with a search for the band edges over many further k-points): 16 s on 16 vCPUs (Intel Xeon).", "r²SCAN+SOC ground state and band symmetries (10 atoms, 4×4×4 k-mesh): 34 s on 16 vCPUs (Intel Xeon).", "r²SCAN+SOC single point with independent-particle optics (10 atoms, 98 k-points, 2,646-point k-mesh for the optics, 140 empty bands): 24 min on 32 vCPUs (Intel Xeon).", "r²SCAN single point with independent-particle optics (10 atoms, 98 k-points, 2,646-point k-mesh for the optics, 112 bands): 2.3 min on 16 vCPUs (Intel Xeon).", "r²SCAN single point with independent-particle optics (10 atoms, 5×5×5 k-mesh, 112 bands, k·p interpolation between the k-points): 2.6 min on 4 vCPUs (Intel Xeon).", "Together these used 14 vCPU-hours."]}}